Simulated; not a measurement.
{"fragment": "SiH3Cl", "formula": "SiH3Cl", "covered_by": "F*, 25 in the cell, or 16.3 a nm²", "face": "NbSi₂(10-12)", "about": "Part of a network of reactions for the thermal atomic layer deposition of NbSi2 on itself. The slab was cut from the crystal at rev-vdW-DF2's lattice (a = 4.810, c = 6.607 Å), and is 7.6 Å thick, with its lowest 52% of atoms held and Si outermost. In rev-vdW-DF2 it had the lowest surface energy, by only 1 to 3%, of 24 endings of 6 low-index faces that aren't polar, each in its smallest cell, at chemical potentials midway between those of the film's equilibria with its two neighbouring solids. In rev-vdW-DF2's tests of this slab with Cl, CO and an adatom, a finer k-mesh than the energies' moved an energy of adsorption by up to 0.006 eV (0.5%), a wider cell (where the site was the same) by 0.01 eV (1.0%), and more held layers by 0.03 eV (2.5%), where the percentages are of those energies' mean size.", "method": "Plane-wave PAW DFT in our DFT code. rev-vdW-DF2 made the structures and vibrations, from starts that learned potentials proposed, and r²SCAN+rVV10, optB88-vdW and RPBE are single points on those structures. optB88-vdW is close kin to rev-vdW-DF2, so their agreement shows little. RPBE has no dispersion, so it binds large fragments too weakly, to the slab and to each other. A star marks what is adsorbed. Energies are electronic, with no zero-point energy unless they say so. PET-MAD ran with D3 dispersion. The slab is Nb27Si60, with its lowest 45 atoms held, in a cell of 1.53 nm² by 27.5 Å, with a dipole correction. Its k-mesh is 2×2 shifted for structures and 3×3 shifted for energies, which are extrapolated from a Gaussian smearing of 0.2 eV. Each energy had a search for lower electronic states. rev-vdW-DF2's also tested for a magnet, and the other methods have spin only where it found one. In a bond or a structure the slab's atoms are marked (s) and the layer's (l), and z is from the slab's highest atom under the layer alone. Atoms count as bonded within 1.22 times the sum of their covalent radii plus 0.1 Å, and hollows of different stacking aren't told apart. Wavenumbers are with the slab held still, so by the reduced mass the stretch of a bond to one of its atoms is too low, by up to about half where that atom is much the lighter. The layer is held still too, so the stretch of a heavy atom's bond to one of its light atoms can be several times too low. The layer's copies are spectators, and whatever the equation names is added to them. Every structure has that same count, which stay whole on the slab but are arranged anew, and its energy is taken against the layer alone, as its own search arranged it, which needn't be the lowest way. What is added can squeeze the spectators into the rest of a small cell, which can cost more than on a wide face at this coverage. Only a metal atom that is added, bare or in a complex, may bond to spectators, and not if one of its ligands is their like. Any other bond to one counts as another species, and so as another step. Whether such a layer would form, or last at a process's temperature, isn't tested here.", "the_layer_alone_in_rev-vdW-DF2": {"copies_by_their_bonds": {"F to 1 Si": 13, "F to 1 Nb and 1 Si": 10, "F to 2 Nb and 1 Si": 2}, "copies_under_a_slab_atom": 3, "it_rebuilds_the_face": "It moves atoms of the slab by up to about 1.6 Å."}, "known_errors": ["Against 9 binding energies of H, O and small molecules on Ru, Rh and Ir, derived from measurements, the mean absolute error was 0.33 eV (29% of the mean size) in rev-vdW-DF2, 0.49 (43%) in r²SCAN+rVV10, 0.33 (29%) in optB88-vdW and 0.29 (25%) in RPBE. In rev-vdW-DF2, all of them were too strong. RPBE's error is mostly that of NH₃ and two alkanes, which it binds too weakly or not at all. In rev-vdW-DF2, 7 differences between them of over 0.2 eV (0.61 on average) were 25% off, and 100% had the right sign. So rev-vdW-DF2 missed our pass mark (0.2 eV and 25%, with differences under 50% off and 85% right in sign). Trends between faces are barely tested. No measured case had a halogen, a precursor or a large ligand, or was on Mo or a compound.", "That check is of clean faces. Among spectators only two values were checked, water's binding among O on Ru and CO's barrier to burning among O on Rh (with 0.44 of a layer, against the measured 0.5), and the mean absolute error was 0.18 eV (20% of the mean size) in rev-vdW-DF2, 0.33 (37%) in r²SCAN+rVV10, 0.18 (21%) in optB88-vdW and 0.27 (30%) in RPBE. These are too few for a pass.", "A lower arrangement may exist. A fragment that is no step's reactant has seldom had such a start.", "Of 161 random states and tops on covered faces, a search twice as long from another seed found one lower by over 0.1 eV for 29 (18%), by 1.12 eV at most, and only a higher one for 25. It found one for 1 of the 2 that had none.", "In 14 random cases with no spin in the narrower cells, VASP's r²SCAN+rVV10 gave the saddles' heights over their two ends within 0.008 eV of this program's on average (1.0% of their mean size), and 0.04 eV at worst."], "search": "The learned potential PET-MAD relaxed 112 starts, and then 144 changes to the lowest. The starts brought the free molecule down onto the layer or into a hole in it, or took its poses from the clean face, so a lower form may lie behind a barrier. Some were set aside, as one of the slab's atoms left its site (36 starts); it broke up (9 starts); it bonded to a spectator (1 start). Another learned potential relaxed the lowest again. DFT relaxed 4 of the proposed structures.", "reaction": "SiH3Cl(g) → SiH3Cl*", "its_energy_eV": {"covered": {"rev-vdW-DF2": -0.27, "r²SCAN+rVV10": -0.32, "optB88-vdW": -0.39, "RPBE": 0.15, "range": "0.54 eV, 191% of their mean size (0.12 eV without RPBE)", "signs": "differ, but only by RPBE's"}, "clean": {"rev-vdW-DF2": -1.0, "r²SCAN+rVV10": -1.03, "optB88-vdW": -0.84, "RPBE": -0.22}}, "rise_from_the_clean_face_eV": {"rev-vdW-DF2": 0.73, "r²SCAN+rVV10": 0.71, "optB88-vdW": 0.45, "RPBE": 0.37, "range": "0.36 eV, 64% of their mean size (0.28 eV without RPBE)", "signs": "agree"}, "in_rev-vdW-DF2": {"bonded": "it lies clear of the slab", "bonded_on_the_clean_face": "Si to 2 Nb and 1 Si; H to 1 Nb (×2)", "bonds_to_the_slab_Å": "none, and the nearest contact is 3.71 Å", "own_bonds_Å": {"Si1–H2": 1.49, "Si1–H3": 1.49, "Si1–H4": 1.49, "Si1–Cl5": 2.08}, "bader_charge_e": 0.04, "bader_charges_e": {"Si1": 2.69, "H2": -0.64, "H3": -0.64, "H4": -0.65, "Cl5": -0.74}, "work_function_eV": {"the_layer_alone": 6.32, "with_it": 6.13}, "wavenumbers_cm-1": "34 41 48 56 77 135 511 637 639 913 927 929 2185 2200 2205", "to_the_nearest_spectators_Å": ["H3–F(l) 3.02", "Si1–F(l) 3.20", "Cl5–F(l) 3.22"], "structure_Å": "Si1 0.00 0.00 3.39; H2 1.20 0.85 3.22; H3 0.20 -1.34 2.78; H4 -0.36 -0.13 4.83; Cl5 -1.60 0.93 2.44; F(l) 2.50 -2.67 1.34; F(l) 0.77 0.18 0.29; F(l) -1.19 3.85 1.16"}, "notes": ["SiH3Cl* is bound differently on the clean face (Si to 2 Nb and 1 Si; H to 1 Nb (×2)), so the two faces' values are of unlike states."], "doubts": ["Some of these results are doubtful; see the notes after them."], "notes_on_the_results": {"doubts": ["SiH3Cl*, with the layer, moves an atom of the slab by about 1.57 Å, so it doesn't simply lie on the face as that was cut.", "In rev-vdW-DF2 1 of 4 starts of SiH3Cl* didn't stay as they were. The lowest of those moved an atom of the surface by 2.2 Å, 0.40 eV below the given state, which may be short-lived.", "On PET-MAD 21 of 112 starts of SiH3Cl* broke up, so it may split where it reaches the slab, as most of those starts put it in a ready hole in the layer. Its state is only the lowest that stayed whole.", "In rev-vdW-DF2 1 of 4 starts of SiH3Cl* on the clean face didn't stay as they were. The lowest of those became SiH2Cl* + H*, 0.10 eV above the given state, which may be short-lived."]}, "run_times": ["a search for a fragment's layers with the learned potential PET-MAD (123 atoms): 4,929 s on 16 vCPUs (AMD EPYC).", "anneals by molecular dynamics, and relaxations with a learned potential, and not DFT (112 atoms): 161 s on one shared H100.", "relaxations with a learned potential, and not DFT, 2 runs (112 to 117 atoms): 2 s each on one shared H100.", "rev-vdW-DF2 relaxation of a slab in our DFT code, 8 runs (112 to 117 atoms): 68 to 342 s each on 16 vCPUs (AMD EPYC, Intel Xeon).", "rev-vdW-DF2 single point on a slab in our DFT code, with a search for lower electronic states, 4 runs (112 to 117 atoms): 45 to 912 s each on 16 vCPUs (AMD EPYC, Intel Xeon).", "a search for a fragment's poses with the learned potential PET-MAD (92 atoms): 336 s on 16 vCPUs (AMD EPYC).", "a search for a fragment's poses among spectators with the learned potential PET-MAD (117 atoms): 1,379 s on 16 vCPUs (AMD EPYC).", "r²SCAN+rVV10 single point on a slab in our DFT code, with a search for lower electronic states, 2 runs (112 to 117 atoms): 152 to 187 s each on 16 vCPUs (AMD EPYC).", "optB88-vdW single point on a slab in our DFT code, with a search for lower electronic states, 2 runs (112 to 117 atoms): 56 to 79 s each on 16 vCPUs (AMD EPYC).", "RPBE single point on a slab in our DFT code, with a search for lower electronic states, 2 runs (112 to 117 atoms): 42 to 46 s each on 16 vCPUs (AMD EPYC).", "rev-vdW-DF2 force constants of an adsorbate by finite differences in our DFT code (117 atoms): 593 s on 16 vCPUs (AMD EPYC)."]}